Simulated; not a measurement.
{"defect": "Sn in place of Si", "place": "1.2 Å into the amorphous SiO₂ from interface 2, Si₃N₄ under SiO₂", "stack": "SiO₂ on Si₃N₄", "series": ["an impurity on one Si site of amorphous SiO₂ (at atom Si153) in a stack of SiO₂ on Si₃N₄, by its element"], "model": "The clean cell has 264 atoms and is 11.3 × 11.3 Å in the plane. It repeats 14 Å of amorphous Si₃N₄ and 12 Å of amorphous SiO₂, with no vacuum. The two glasses are one small, fully bonded network, of about 2.8 g/cm³ in the nitride and 2.3 in the oxide. 7% of the nitride's atoms are H, which its band edges and permittivity leave out. The cell is one of 48 networks that were annealed by switching bonds under a model of springs, with 11 H atoms on chosen sorts of site. The learned potential PET-MAD relaxed the lowest, and r²SCAN chose among eight for a low energy, a clean gap and a usual density. The cell was aged until 47 anneals and pushes with PET-MAD proposed nothing that r²SCAN put 0.01 eV lower. r²SCAN then relaxed its atoms and its period. A real interface has many local structures, and this is only one.", "method": "Plane-wave PAW DFT in our DFT code, with waves that fade out about a cutoff of 510 eV and end at 561, the one k-point (¼, ¼, ¼) and 0.01 eV of Gaussian smearing. The meta-GGA r²SCAN and the screened hybrid HSE06 each relaxed all the atoms, at a fixed lattice. The learned potential PET-MAD, which knows no charge, relaxed 48 starts near this site and proposed 12 forms. Rough neutral single points, and then the relaxed states' orbitals, suggested which charges could be stable with the Fermi level between about -1.6 and 5.1 eV on HSE06's scale below. No charge past ±4 was tried, nor past ±2 in a cell that differs from the clean one only by an O atom or an added H. r²SCAN relaxed the likeliest forms, and some that were built by rule, with the charge +2, +1, 0, −1 or −2. In each charge that it held, it also relaxed any new form among the lowest two that another learned potential found from those forms and 32 or more distortions. That search had two rounds, whose starts and forms are counted together, repeats included. The second had more and other distortions, and handed up to twice as many forms to r²SCAN. HSE06 relaxed the lowest of them and further starts, with the charge 0, −1 or −2. Each charge's lowest state was then solved again, in every functional, with a free spin and a search for lower electronic states. A charge counts only if it stays at the defect. Its periodic images are removed by this study's own solution of Komsa and Pasquarello's model, with a Gaussian charge and a fitted dipole between layers of calculated permittivity, lined up at the far atoms. As a check, HSE06 relaxed each state again in a cell of twice the area, without that search. A layer's band edges are calculated apart, in the same functional on a k-mesh, and lined up by the potential at its inner atoms. They are the bulk material's, and lack a thin layer's confinement, though a monolayer's are those of the lone sheet. A crystal's have r²SCAN's shift from spin–orbit coupling, which nothing else has, and a glass's lie in the tails of its bands. No energy has vibrations or temperature.", "known_errors": "Against 10 measured levels of dangling bonds at Si and SiC under SiO₂, HSE06 was 0.58 eV off on average (28% of the gap). That failed our check, as it did no better between like cases than predicting no change. On Si its +1/0 levels were on average 0.31 eV too low (28%), and its 0/−1 levels 0.13 eV too high (12%). On SiC those of a C adatom over a second-layer C, which may not be the measured centre, were 2.01 eV too high (62%). Against 46 measured levels of main-group defects in bulk crystals, placed in the middle of such stacks' channels, HSE06 gave a value for 43, and was 0.13 eV off on average (7% of the gap). That missed our marks, but beat predicting no change between like cases. Against 24 measured levels of transition metals placed likewise, HSE06 was 0.18 eV off on average (13% of the gap). That passed our check. Against 9 measured levels in insulators, which are less surely assigned, HSE06 gave a value for 7, and was 0.54 eV off on average (8% of the insulator's calculated gap), mostly too low. That missed our marks, but beat predicting no change between like cases. Against 36 measured valence offsets at insulators, HSE06 was 0.73 eV off on average (36% of their size), mostly too low. That missed our marks, but beat predicting no change between like cases. HSE06's isotropic hyperfine couplings were a median of 22% from 9 measured ones. That missed our marks, but beat predicting no change between like cases. This stack's HSE06 barrier for holes from amorphous Si₃N₄ into amorphous SiO₂, as a mean over its interfaces, is 0.28 eV (11%) under one laboratory's measurement. At the nitride's K centre (a dangling bond on Si with three N behind it), HSE06 had the neutral's spin on that Si, as measured, at 6 of 6 sites, and the measured negative U at 2 of 6 sites (with no value at 1). The mean of its two levels was 1.22 eV too low (27% of the gap). This is no independent check. A 4×4 k-mesh moved r²SCAN's formation energies of seven defects by up to 0.03 eV (about 1%) in a stack on Si that is 12 Å wide, and a Si vacancy's by 0.18 eV (about 5%) in one of 11 Å. The search for forms had one round unless the method says two, and it can miss a lower one, above all in a glass. After one round, a harder search put some charge over 0.1 eV lower in r²SCAN in 18 of 70 random defects, by 0.55 eV on average (19% of those formation energies) and up to 1.3. After two, a third round did so in 8 of 50 others, by 0.47 eV on average (23% of those formation energies) and up to 1.0. A state with fewer than two unpaired electrons had our DFT code's light search for lower electronic states, and its standard one lowered none of 180 such states. In 139 defects, VASP's r²SCAN levels on the same structures differed by 0.02 eV on average (0.8% of the first layer's HSE06 gap).", "notes": ["The defect may have further levels in its own layer's wider gap, since a charge whose orbital lies in the bands of amorphous Si₃N₄ can't be kept on it here."], "conventions": "Edges, levels and orbitals count from each functional's own valence edge of amorphous Si₃N₄, where that layer comes nearest to the defect. A formation energy has the Fermi level there, and exchanges atoms with grey Sn and Si. A solid element has its r²SCAN structure, a dense k-mesh, and no spin unless it's Cr, Mn, Fe, Co or Ni. A hybrid's energy for a metal is a doubtful zero, as the program often warned there of an unstable state, and its search lowered Co and Ni by 0.1 to 0.3 eV an atom. Atoms keep their numbers in the clean stack. The near atoms' places count from the defect's centre, with z across the layers. Each is at its periodic image nearest that, so a bond may cross the cell's edge. An IAO charge is an atom's charge in our DFT code's intrinsic atomic orbitals. A distortion includes any shift of whole layers against each other, which so small a cell can exaggerate.", "the_site_in_the_clean_stack_in_HSE06": {"atoms": [{"atom": "Si153", "bonds_angstrom": ["O 1.621", "O 1.631", "O 1.643", "N 1.709"], "bond_angles_degrees": [95.8, 98.7, 106.1, 113.4, 114.9, 128.6], "iao_charge": 1.75}]}, "band_edges_eV": {"HSE06": {"amorphous Si₃N₄": {"valence": 0.0, "conduction": 4.44}, "amorphous SiO₂": {"valence": -2.34, "conduction": 5.14}}, "HISS": {"amorphous Si₃N₄": {"valence": 0.0, "conduction": 5.27}, "amorphous SiO₂": {"valence": -2.55, "conduction": 5.99}}, "TASK": {"amorphous Si₃N₄": {"valence": 0.0, "conduction": 4.51}, "amorphous SiO₂": {"valence": -2.29, "conduction": 6.21}}, "r²SCAN": {"amorphous Si₃N₄": {"valence": 0.0, "conduction": 3.55}, "amorphous SiO₂": {"valence": -2.11, "conduction": 4.25}}}, "lowest held charges as the Fermi level rises through the gap of amorphous Si₃N₄": {"HSE06": ["0", "−1", "−2"], "HISS": ["0", "−1", "−2"], "TASK": ["0", "−1", "−2"], "r²SCAN": ["0", "−1", "−2"]}, "charge_transition_levels": [{"charges": "0/−1", "eV": {"HSE06": 2.6, "HISS": 3.14, "TASK": 2.01, "r²SCAN": 1.85}, "against amorphous Si₃N₄": {"in the gap": ["HSE06", "HISS", "TASK", "r²SCAN"]}, "in_HSE06": {"both_charges_can_be_the_lowest": true, "mass_weighted_distortion_angstrom_root_u": 5.1, "from the edges of amorphous Si₃N₄, eV": {"over_valence": 2.6, "under_conduction": 1.85}, "from the edges of amorphous SiO₂, eV": {"over_valence": 4.93, "under_conduction": 2.54}, "at the fixed atoms of charge 0": {"vertical_level_eV": 4.23, "relaxation_energy_eV": 1.63}, "at the fixed atoms of charge −1": {"vertical_level_eV": 0.97, "relaxation_energy_eV": 1.63}, "eV in a cell of twice the area": 2.57}}, {"charges": "−1/−2", "eV": {"HSE06": 2.83, "HISS": 3.43, "TASK": 2.51, "r²SCAN": 2.24}, "against amorphous Si₃N₄": {"in the gap": ["HSE06", "HISS", "TASK", "r²SCAN"]}, "in_HSE06": {"both_charges_can_be_the_lowest": true, "mass_weighted_distortion_angstrom_root_u": 5.5, "note": "The two charges differ in their bonds, so the distortion and any relaxation energy include that rebonding, which may have a barrier.", "from the edges of amorphous Si₃N₄, eV": {"over_valence": 2.83, "under_conduction": 1.61}, "from the edges of amorphous SiO₂, eV": {"over_valence": 5.17, "under_conduction": 2.3}, "at the fixed atoms of charge −1": {"vertical_level_eV": 4.35}, "at the fixed atoms of charge −2": {"vertical_level_eV": 1.11, "relaxation_energy_eV": 1.72}, "eV in a cell of twice the area": 2.84}}], "U = E(q+1) + E(q−1) − 2E(q), in eV, by q": {"−1": {"HSE06": 0.24, "HISS": 0.3, "TASK": 0.5, "r²SCAN": 0.39}}, "charge_states": [{"charge": "0", "formation_energy_eV": {"HSE06": 4.43, "HISS": 4.69, "r²SCAN": 4.24}, "in_HSE06": {"net_spin_moment_mu_B": 0, "atoms": [{"atom": "Sn265", "bonds_angstrom": {"O231": 1.921, "O192": 1.929, "O238": 1.933, "N20": 2.002}, "bond_angles_degrees": [89.0, 90.3, 106.6, 107.0, 108.8, 150.8], "iao_charge": 1.8}], "new_bonds_angstrom": {"N20–Sn265": 2.0, "O192–Sn265": 1.93, "O231–Sn265": 1.92, "O238–Sn265": 1.93}, "largest_move_of_a_host_atom_angstrom": {"within 5 Å": 0.46, "beyond": 0.24}, "localised_orbitals": [{"eV": 3.71, "spin": "both", "filling": 0.0, "share_on_the_near_atoms": 0.9, "largest_shares": {"Sn265": 0.39, "O231": 0.14, "O238": 0.12}}], "included_correction_for_periodic_images_eV": 0.0, "near_atoms_angstrom": {"Sn265": [0.0, 0.0, 0.0], "O231": [-1.41, -1.19, -0.55], "O192": [0.95, -1.48, 0.8], "O238": [1.31, 1.36, -0.4], "N20": [-0.66, 1.13, 1.51], "O204": [1.3, -0.93, -2.14], "Si180": [2.24, 1.77, 0.87], "O228": [-1.27, 2.68, -0.45], "Si112": [0.98, -1.66, 2.38], "O261": [2.47, 0.49, 1.86], "Si179": [-1.45, 2.56, 1.16], "Si137": [-1.29, -2.83, -0.63], "Si177": [-0.95, 0.7, 3.09], "N41": [0.22, -0.51, 3.41], "O223": [0.02, -3.18, -1.49], "Si160": [0.53, -2.29, -2.72], "O240": [-1.25, 0.9, -3.26]}}, "change of HSE06's formation energy in a cell of twice the area, eV": 0.0}, {"charge": "−1", "formation_energy_eV": {"HSE06": 7.03, "HISS": 7.82, "r²SCAN": 6.08}, "in_HSE06": {"net_spin_moment_mu_B": 1, "atoms": [{"atom": "Sn265", "bonds_angstrom": {"O192": 2.0, "O231": 2.042, "O238": 2.05, "N20": 2.074}, "bond_angles_degrees": [82.8, 83.3, 92.4, 96.2, 99.0, 175.6], "iao_charge": 1.32}], "new_bonds_angstrom": {"N20–Sn265": 2.07, "O192–Sn265": 2.0, "O231–Sn265": 2.04, "O238–Sn265": 2.05}, "largest_move_of_a_host_atom_angstrom": {"within 5 Å": 0.92, "beyond": 0.16}, "hirshfeld_spins": {"Sn265": 0.52, "O231": 0.14, "O238": 0.1}, "hyperfine_couplings_MHz": [{"atom": "Sn265", "isotope": "Sn-119", "isotropic": -14859.4, "principal_values": [-15401.5, -14616.7, -14560.1]}, {"atom": "O231", "isotope": "O-17", "isotropic": -101.1, "principal_values": [-151.5, -76.1, -75.7]}, {"atom": "O238", "isotope": "O-17", "isotropic": -106.6, "principal_values": [-138.2, -90.9, -90.6]}, {"atom": "O204", "isotope": "O-17", "isotropic": -31.0, "principal_values": [-40.4, -26.3, -26.3]}], "localised_orbitals": [{"eV": 1.73, "spin": "up", "filling": 1.0, "share_on_the_near_atoms": 0.93, "largest_shares": {"Sn265": 0.45, "O231": 0.15, "O238": 0.11}}, {"eV": 3.9, "spin": "down", "filling": 0.0, "share_on_the_near_atoms": 0.91, "largest_shares": {"Sn265": 0.45, "O231": 0.14, "O238": 0.1}}], "included_correction_for_periodic_images_eV": 0.14, "near_atoms_angstrom": {"Sn265": [-0.2, 0.07, -0.19], "O192": [1.01, -1.24, 0.72], "O238": [1.3, 1.45, -0.39], "N20": [-0.65, 1.18, 1.5], "O231": [-1.58, -1.42, 0.03], "O204": [1.45, -1.02, -2.2], "Si112": [0.95, -1.57, 2.26], "Si180": [2.21, 1.79, 0.87], "O228": [-1.33, 2.78, -0.43], "Si179": [-1.45, 2.59, 1.17], "O261": [2.51, 0.59, 1.93], "Si137": [-1.37, -2.91, -0.52], "Si177": [-0.94, 0.72, 3.06], "O223": [-0.01, -3.1, -1.37], "N41": [0.22, -0.49, 3.39], "Si160": [0.54, -2.31, -2.63], "O240": [-1.29, 0.95, -3.35]}}, "change of HSE06's formation energy in a cell of twice the area, eV": -0.02}, {"charge": "−2", "formation_energy_eV": {"HSE06": 9.86, "HISS": 11.26, "r²SCAN": 8.32}, "in_HSE06": {"net_spin_moment_mu_B": 0, "atoms": [{"atom": "Sn265", "bonds_angstrom": {"O192": 2.069, "O238": 2.111, "N20": 2.144, "O231": 2.42}, "bond_angles_degrees": [67.9, 78.3, 85.1, 92.1, 92.2, 151.2], "iao_charge": 0.86}], "new_bonds_angstrom": {"N20–Sn265": 2.14, "Si101–O231": 1.85, "O192–Sn265": 2.07, "O231–Sn265": 2.42, "O238–Sn265": 2.11}, "largest_move_of_a_host_atom_angstrom": {"within 5 Å": 1.7, "beyond": 0.2}, "localised_orbitals": [{"eV": 1.84, "spin": "both", "filling": 1.0, "share_on_the_near_atoms": 0.89, "largest_shares": {"Sn265": 0.48, "N20": 0.09, "O238": 0.07}}], "included_correction_for_periodic_images_eV": 0.49, "near_atoms_angstrom": {"Sn265": [-0.28, -0.02, -0.26], "O192": [1.13, -1.17, 0.73], "O238": [1.25, 1.43, -0.39], "N20": [-0.66, 1.17, 1.48], "O231": [-1.26, -1.99, 0.76], "Si112": [0.94, -1.6, 2.24], "Si180": [2.16, 1.77, 0.85], "O204": [1.55, -1.09, -2.23], "O228": [-1.35, 2.79, -0.45], "Si179": [-1.45, 2.57, 1.16], "Si177": [-0.94, 0.72, 3.03], "O261": [2.53, 0.63, 1.96], "Si137": [-1.27, -3.12, -0.38], "O223": [0.05, -3.15, -1.31], "N41": [0.21, -0.5, 3.38], "Si160": [0.56, -2.33, -2.58], "O240": [-1.29, 0.96, -3.42]}}, "change of HSE06's formation energy in a cell of twice the area, eV": -0.02}], "to_add_to_HSE06's_formation_energies_eV": {"with Si from amorphous SiO₂ that is in equilibrium with the element O": -8.58}, "charges_tried_and_not_held": {"r²SCAN": {"+2": "a hole lay in the stack's own filled states, wholly or in part", "+1": "a hole lay in the stack's own filled states, wholly or in part"}}, "agreement_of_the_functionals": {"formation_energies_of_one_sign": "3 of 3"}, "run_times": ["r²SCAN relaxation in our DFT code (264 atoms): 37 s on 16 vCPUs (AMD EPYC).", "search of the defect's forms with the learned potential PET-MAD, 2 runs (264 atoms): 228 to 275 s each on 16 vCPUs (AMD EPYC).", "r²SCAN single point with a search for lower states in our DFT code (264 atoms): 89 s on 16 vCPUs (AMD EPYC).", "r²SCAN rough single points on the proposed forms in our DFT code, 2 runs (264 atoms): 55 to 127 s each on 16 vCPUs (AMD EPYC 9755, Intel Xeon Platinum 8488C).", "r²SCAN relaxation in our DFT code, 15 runs (264 atoms): 12 to 26 s each on one H100.", "relaxations with a learned potential, and not DFT, 6 runs (264 atoms): 4 to 12 s each on one shared H100.", "r²SCAN single point with a search for lower states in our DFT code, 3 runs (264 atoms): 11 to 16 s each on one H100.", "HSE06 relaxation in our DFT code (264 atoms): 22 s on one H200.", "HSE06 single point with a search for lower states in our DFT code (264 atoms): 29 s on one H200.", "HSE06 relaxation in our DFT code, 6 runs (264 to 528 atoms): 14 to 62 s each on one H100.", "HSE06 single point with a search for lower states in our DFT code, 7 runs (264 atoms): 29 to 148 s each on one H100.", "HISS single point with a search for lower states in our DFT code, 3 runs (264 atoms): 43 to 86 s each on one H100.", "HISS single point with a search for lower states in our DFT code (264 atoms): 62 s on one H200.", "TASK single point with a search for lower states in our DFT code, 3 runs (264 atoms): 11 to 15 s each on one H100.", "TASK single point with a search for lower states in our DFT code (264 atoms): 92 s on 16 vCPUs (AMD EPYC).", "HSE06 relaxation in our DFT code (528 atoms): 490 s on 60 vCPUs (Intel Xeon)."]}